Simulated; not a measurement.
{"series": "On surfaces of HfO₂ that end in a halide, BBr₃ hands one Br to a metal atom, and leaves with one of the surface's halogen atoms", "what_changes": "the face or the site", "about": "These values are gathered from the members' own records, and the series may have further members that aren't given here. A pair of members is compared in the methods that have both. The methods disagree on it if two put it in opposite orders, each by more than any stated margin, and it's otherwise too close to tell if one is within that margin. Signs are counted likewise. A percentage is null where the mean size is within the margin. Agreement between methods doesn't show that they're right.", "quantities": [{"quantity": "the largest rise on the whole way from the reactants to the products, any desorption included, in eV", "methods_and_checks": ["A model of a step in thermal atomic layer etching. Materials and reagents are varied systematically, so this pair needn't be a known or workable etch. A star marks what is bound to the surface. Each gas is the one written molecule, though some would condense or form dimers, as those of Al and Ga do strongly. Plane-wave PAW DFT on slabs in the DFT code, with no zero-point terms. A learned potential proposed the structures, r²SCAN+rVV10 converged them, and any other method is a single point on those. This sort missed our check against the temperatures at which chlorosilanes begin to exchange Cl for F on fluoride powders, which tests only an order. Over 14 cases, the path's highest point over the free reagent in r²SCAN+rVV10 put 16 of 22 like pairs (73%) in the measured order, where the mark was 75% and chance gives 50%. No other reagent or sort of surface was tested. Si(CH₃)₄, which doesn't react, lay above SiCl₄ on 5 of the 5 fluorides that have both values, where the mark was 5 of 6. No single step's measured barrier was found. RPBE has no dispersion term, so can put a state that dispersion binds, as it does a large adsorbed molecule, far too high. The methods' agreement is therefore also counted without it. A search with twice the effort and another seed led DFT to a highest saddle or a product over 0.1 eV lower in 8 of 28 repeated cases (by up to 1.19 eV), and to another sort of outcome in 3. On bare oxides alone, it found a lower one in 4 of 7. "], "members": [{"member": "amorphous HfO₂ with 6.7 F per nm²", "note": "F* + BBr₃ → Br* + BFBr₂. B goes to a terminal F of the same Hf atom. The whole face can rebuild to a lower form. Its starting surface lies 0.2 eV above its lowest form. In r²SCAN+rVV10 it is the leaving molecule's desorption (with any later settling of the surface), after the exchange, from the most strongly bound state that was found, into which no path was calculated. Along the path alone it's 1.07 eV. No saddle was found on its path. Its own record lists a doubt.", "r²SCAN+rVV10": 1.7, "HSE06-D3(BJ)": 1.81, "rev-vdW-DF2": 1.32, "RPBE": 0.25, "ωB97M-V": 1.72}, {"member": "chlorinated monoclinic HfO₂(-111), with 9.2 Cl per nm²", "note": "Cl* + BBr₃ → Br* + BClBr₂. B goes to a bridging Cl of the same Hf atom. In r²SCAN+rVV10 another proposed path, which wasn't followed, has a saddle 0.4 eV lower. It's on the prepared surface, which can rebuild to a lower form. Its own record lists a doubt. ", "r²SCAN+rVV10": 1.58, "HSE06-D3(BJ)": 1.48, "rev-vdW-DF2": 1.45, "RPBE": 1.86, "ωB97M-V": 1.66}, {"member": "fluorinated monoclinic HfO₂(-111), with 18.3 F per nm²", "note": "F* + BBr₃ → Br* + BFBr₂. B goes to a terminal F of the same Hf atom. In r²SCAN+rVV10 this path's own products lie 0.6 eV above the saddle. It's on the prepared surface, which can rebuild to a lower form. Its path ends far above the lowest product."}], "agreement": {"margin": 0.03, "all methods but RPBE": {"on_each_member's_sign": {"agree": 2, "disagree": 0}, "on_each_pair's_order": {"agree": 0, "disagree": 1}}, "all methods": {"on_each_member's_sign": {"agree": 2, "disagree": 0}, "on_each_pair's_order": {"agree": 0, "disagree": 1}}, "HSE06-D3(BJ) against r²SCAN+rVV10": {"on_each_member's_sign": {"agree": 2, "disagree": 0}, "on_each_pair's_order": {"agree": 1, "disagree": 0}, "mean_difference": 0.005, "mean_absolute_difference_as_percent_of_the_mean_size": 6.4, "mean_absolute_difference_in_changes_between_members_as_percent_of_their_mean_size": 175.0}, "rev-vdW-DF2 against r²SCAN+rVV10": {"on_each_member's_sign": {"agree": 2, "disagree": 0}, "on_each_pair's_order": {"agree": 0, "disagree": 1}, "mean_difference": -0.255, "mean_absolute_difference_as_percent_of_the_mean_size": 15.5, "mean_absolute_difference_in_changes_between_members_as_percent_of_their_mean_size": 208.3}, "ωB97M-V against r²SCAN+rVV10": {"on_each_member's_sign": {"agree": 2, "disagree": 0}, "on_each_pair's_order": {"agree": 1, "disagree": 0}, "mean_difference": 0.05, "mean_absolute_difference_as_percent_of_the_mean_size": 3.0, "mean_absolute_difference_in_changes_between_members_as_percent_of_their_mean_size": 50.0}, "RPBE against r²SCAN+rVV10": {"on_each_member's_sign": {"agree": 2, "disagree": 0}, "on_each_pair's_order": {"agree": 0, "disagree": 1}, "mean_difference": -0.585, "mean_absolute_difference_as_percent_of_the_mean_size": 52.7, "mean_absolute_difference_in_changes_between_members_as_percent_of_their_mean_size": 1441.7}}}, {"quantity": "the adsorption energy, in eV", "methods_and_checks": ["A model of a step in thermal atomic layer etching. Materials and reagents are varied systematically, so this pair needn't be a known or workable etch. A star marks what is bound to the surface. Each gas is the one written molecule, though some would condense or form dimers, as those of Al and Ga do strongly. Plane-wave PAW DFT on slabs in the DFT code, with no zero-point terms. A learned potential proposed the structures, r²SCAN+rVV10 converged them, and any other method is a single point on those. This sort missed our check against the temperatures at which chlorosilanes begin to exchange Cl for F on fluoride powders, which tests only an order. Over 14 cases, the path's highest point over the free reagent in r²SCAN+rVV10 put 16 of 22 like pairs (73%) in the measured order, where the mark was 75% and chance gives 50%. No other reagent or sort of surface was tested. Si(CH₃)₄, which doesn't react, lay above SiCl₄ on 5 of the 5 fluorides that have both values, where the mark was 5 of 6. No single step's measured barrier was found. RPBE has no dispersion term, so can put a state that dispersion binds, as it does a large adsorbed molecule, far too high. The methods' agreement is therefore also counted without it. A search with twice the effort and another seed led DFT to a highest saddle or a product over 0.1 eV lower in 8 of 28 repeated cases (by up to 1.19 eV), and to another sort of outcome in 3. On bare oxides alone, it found a lower one in 4 of 7. "], "members": [{"member": "amorphous HfO₂ with 6.7 F per nm²", "note": "F* + BBr₃ → Br* + BFBr₂. The gas is bound as an adduct, by its B to the surface's O. The whole face can rebuild to a lower form. Its starting surface lies 0.2 eV above its lowest form. Its own record lists a doubt.", "r²SCAN+rVV10": -1.52, "HSE06-D3(BJ)": -1.76, "rev-vdW-DF2": -1.16, "RPBE": 0.21, "ωB97M-V": -1.57}, {"member": "chlorinated monoclinic HfO₂(-111), with 9.2 Cl per nm²", "note": "Cl* + BBr₃ → Br* + BClBr₂. It's on the prepared surface, which can rebuild to a lower form. Its own record lists a doubt.", "r²SCAN+rVV10": -0.38, "HSE06-D3(BJ)": -0.55, "rev-vdW-DF2": -0.33, "RPBE": 0.23, "ωB97M-V": -0.46}, {"member": "fluorinated monoclinic HfO₂(-111), with 18.3 F per nm²", "note": "F* + BBr₃ → Br* + BFBr₂. It's on the prepared surface, which can rebuild to a lower form. Its own record lists a doubt.", "r²SCAN+rVV10": -0.46, "HSE06-D3(BJ)": -0.59, "rev-vdW-DF2": -0.34, "RPBE": 0.31, "ωB97M-V": -0.49}], "agreement": {"margin": 0.03, "all methods but RPBE": {"on_each_member's_sign": {"agree": 3, "disagree": 0}, "on_each_pair's_order": {"agree": 2, "disagree": 0, "too_close_to_tell": 1}}, "all methods": {"on_each_member's_sign": {"agree": 0, "disagree": 3}, "on_each_pair's_order": {"agree": 1, "disagree": 1, "too_close_to_tell": 1}}, "HSE06-D3(BJ) against r²SCAN+rVV10": {"on_each_member's_sign": {"agree": 3, "disagree": 0}, "on_each_pair's_order": {"agree": 3, "disagree": 0}, "mean_difference": -0.18, "mean_absolute_difference_as_percent_of_the_mean_size": 22.9, "mean_absolute_difference_in_changes_between_members_as_percent_of_their_mean_size": 9.6}, "rev-vdW-DF2 against r²SCAN+rVV10": {"on_each_member's_sign": {"agree": 3, "disagree": 0}, "on_each_pair's_order": {"agree": 2, "disagree": 0, "too_close_to_tell": 1}, "mean_difference": 0.177, "mean_absolute_difference_as_percent_of_the_mean_size": 22.5, "mean_absolute_difference_in_changes_between_members_as_percent_of_their_mean_size": 27.2}, "ωB97M-V against r²SCAN+rVV10": {"on_each_member's_sign": {"agree": 3, "disagree": 0}, "on_each_pair's_order": {"agree": 2, "disagree": 0, "too_close_to_tell": 1}, "mean_difference": -0.0533, "mean_absolute_difference_as_percent_of_the_mean_size": 6.8, "mean_absolute_difference_in_changes_between_members_as_percent_of_their_mean_size": 4.4}, "RPBE against r²SCAN+rVV10": {"on_each_member's_sign": {"agree": 0, "disagree": 3}, "on_each_pair's_order": {"agree": 1, "disagree": 1, "too_close_to_tell": 1}, "mean_difference": 1.04, "mean_absolute_difference_as_percent_of_the_mean_size": 131.8, "mean_absolute_difference_in_changes_between_members_as_percent_of_their_mean_size": 98.2}}}, {"quantity": "the reaction energy, in eV", "methods_and_checks": ["A model of a step in thermal atomic layer etching. Materials and reagents are varied systematically, so this pair needn't be a known or workable etch. A star marks what is bound to the surface. Each gas is the one written molecule, though some would condense or form dimers, as those of Al and Ga do strongly. Plane-wave PAW DFT on slabs in the DFT code, with no zero-point terms. A learned potential proposed the structures, r²SCAN+rVV10 converged them, and any other method is a single point on those. This sort missed our check against the temperatures at which chlorosilanes begin to exchange Cl for F on fluoride powders, which tests only an order. Over 14 cases, the path's highest point over the free reagent in r²SCAN+rVV10 put 16 of 22 like pairs (73%) in the measured order, where the mark was 75% and chance gives 50%. No other reagent or sort of surface was tested. Si(CH₃)₄, which doesn't react, lay above SiCl₄ on 5 of the 5 fluorides that have both values, where the mark was 5 of 6. No single step's measured barrier was found. RPBE has no dispersion term, so can put a state that dispersion binds, as it does a large adsorbed molecule, far too high. The methods' agreement is therefore also counted without it. A search with twice the effort and another seed led DFT to a highest saddle or a product over 0.1 eV lower in 8 of 28 repeated cases (by up to 1.19 eV), and to another sort of outcome in 3. On bare oxides alone, it found a lower one in 4 of 7. "], "members": [{"member": "amorphous HfO₂ with 6.7 F per nm²", "note": "F* + BBr₃ → Br* + BFBr₂. The whole face can rebuild to a lower form. The surfaces before and after are each in the lowest form that was found with the ligand on that atom, and not the path's own. Any moves count from a rebuilt surface, 0.21 eV below the prepared one in r²SCAN+rVV10, in which the Hf atom has 5 F and 1 O as neighbours. An O and an F beside that atom have traded sites. Its own record lists a doubt.", "r²SCAN+rVV10": -0.52, "rev-vdW-DF2": -0.48, "RPBE": -0.36, "HSE06-D3(BJ)": -0.66, "ωB97M-V": -0.56}, {"member": "chlorinated monoclinic HfO₂(-111), with 9.2 Cl per nm²", "note": "No reliable value was found."}, {"member": "fluorinated monoclinic HfO₂(-111), with 18.3 F per nm²", "note": "F* + BBr₃ → Br* + BFBr₂. It's on the prepared surface, which can rebuild to a lower form. The surface after is in the lowest form that was found with the ligand on that atom, and not the path's own. Its own record lists a doubt.", "r²SCAN+rVV10": -0.22, "rev-vdW-DF2": -0.17, "RPBE": 0.03, "HSE06-D3(BJ)": -0.33, "ωB97M-V": -0.29}], "agreement": {"margin": 0.03, "all methods but RPBE": {"on_each_member's_sign": {"agree": 2, "disagree": 0}, "on_each_pair's_order": {"agree": 1, "disagree": 0}}, "all methods": {"on_each_member's_sign": {"agree": 1, "disagree": 0, "too_close_to_tell": 1}, "on_each_pair's_order": {"agree": 1, "disagree": 0}}, "rev-vdW-DF2 against r²SCAN+rVV10": {"on_each_member's_sign": {"agree": 2, "disagree": 0}, "on_each_pair's_order": {"agree": 1, "disagree": 0}, "mean_difference": 0.045, "mean_absolute_difference_as_percent_of_the_mean_size": 12.2, "mean_absolute_difference_in_changes_between_members_as_percent_of_their_mean_size": 3.3}, "HSE06-D3(BJ) against r²SCAN+rVV10": {"on_each_member's_sign": {"agree": 2, "disagree": 0}, "on_each_pair's_order": {"agree": 1, "disagree": 0}, "mean_difference": -0.125, "mean_absolute_difference_as_percent_of_the_mean_size": 33.8, "mean_absolute_difference_in_changes_between_members_as_percent_of_their_mean_size": 10.0}, "ωB97M-V against r²SCAN+rVV10": {"on_each_member's_sign": {"agree": 2, "disagree": 0}, "on_each_pair's_order": {"agree": 1, "disagree": 0}, "mean_difference": -0.055, "mean_absolute_difference_as_percent_of_the_mean_size": 14.9, "mean_absolute_difference_in_changes_between_members_as_percent_of_their_mean_size": 10.0}, "RPBE against r²SCAN+rVV10": {"on_each_member's_sign": {"agree": 1, "disagree": 0, "too_close_to_tell": 1}, "on_each_pair's_order": {"agree": 1, "disagree": 0}, "mean_difference": 0.205, "mean_absolute_difference_as_percent_of_the_mean_size": 55.4, "mean_absolute_difference_in_changes_between_members_as_percent_of_their_mean_size": 30.0}}}]}